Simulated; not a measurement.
{"material": "A free film of tetragonal (P4₂/nmc) HfO2 with (110) faces, 6 layers of cations thick, at its crystal's own lattice, with 1 × (HCl taken up) on each face of the cell", "series": ["A free film of tetragonal (P4₂/nmc) HfO2 with (110) faces, 6 layers of cations thick, at its crystal's own lattice, with both faces ended alike. What changes is the ending.", "A free film of HfO2 with faces that come from the fluorite cube's {100}, 6 layers of cations thick, at its crystal's own lattice, with 1 × (HCl taken up) on each face of the cell. What changes is the phase and its face.", "A free film of a compound in the phase tetragonal (P4₂/nmc) with (110) faces, 6 layers of cations thick, at its crystal's own lattice, with 1 × (HCl taken up) on each face of the cell. What changes is the compound.", "A free film of tetragonal (P4₂/nmc) HfO2 with (110) faces, 6 layers of cations thick, at its crystal's own lattice, with n × (HCl taken up) on each face of the cell. What changes is the number n."], "method": "Plane-wave PAW DFT in VASP 6.6.1, with static nuclei and a 600 eV cutoff, on a neutral periodic film of Hf12O24Cl2H2 with 14 Å of vacuum and a dipole correction. It was cut from the crystal's r²SCAN+rVV10 structure (indexed on a cell of 3.565, 3.565 and 5.157 Å at 90.0°, 90.0° and 90.0°), with a face of 5.042 × 5.157 Å at 90.0°. Energies are on a 2×2 k-mesh that is shifted off Γ. Levels are on a 2×2 one with Γ, which can miss a band's edge, and so are HSE06's energies, as differences from r²SCAN+rVV10's. One-shot HSE06 is HSE06's energy and levels on r²SCAN+rVV10's orbitals, without self-consistency. There is no vibrational energy, substrate or electrode. The learned potential PET-MAD, with an electrostatic term of ours, relaxed 423 arrangements of a face on 1 cut of the crystal, with the inside held, and then 71 whole films. It also relaxed 6 starts made from the forms that like films take at another thickness or strain, in a smaller cell or in a like compound. With steps from PET-MAD, r²SCAN+rVV10 relaxed 8 structures, and this is the lowest. The others ended +0.00, +0.06, +0.06, +2.40, +2.41, +2.41 and +2.41 eV from it. One that only DFT keeps may have little or no barrier against leaving its phase. No larger cell was searched, and no other phase unless this film or a like one fell into it. Every atom was free, with no symmetry. The other functionals' values are single points on that structure and on its crystal's. By our own marks, a film keeps its phase if at most a twentieth of its middle layers' bonds break, as few are new, and as vectors they lie within 0.3 Å of the crystal's on average, and keep 40% of the differences between their lengths. A bond that moves by over 1.2 Å counts as broken.", "known_errors": ["We have no measured energy for this sort of ending.", "The crystals' ionisation energies in HSE06, one-shot or self-consistent, against 9 from photoemission on oxides and GaN: 7% off on average (our mark is 10%), and 3 are too large in size; the changes between them are 71% off (mark 50%), and 24 of 27 go the right way. This missed our marks.", "A search with twice the effort, from another seed, found a lower form, by over 0.02 J/m², in 3 of 34 films with an ending or moved ions that keep their phase. The largest gain was 0.09 J/m², or 8% of their mean surface energy.", "The records give the forms so found, but a film with no such start may have missed as much.", "With hydrogen on the faces, the levels depend on which of several nearly tied arrangements is lowest. In 33 of our first 94 watered films with several forms, those within 0.1 eV of each other differed by over 0.5 eV in the vacuum's step, and by up to 1.9 eV, or 30% of an ionisation energy.", "In PBEsol, Quantum ESPRESSO's energies for each area differ from VASP's by 1.1% on average, in 82 of our bare films.", "On average over the 348 of our bare HfO2 films that had both, one-shot HSE06 differs from self-consistent HSE06 by 0.3% in the energy for each area, +0.05 eV (+0.6%) in the ionisation energy and +0.13 eV (+2.5%) in the gap.", "Another code, our DFT code, with its own PAW files, puts the polar, antipolar and tetragonal crystals' r²SCAN+rVV10 energies over the monoclinic's within 2.1 meV per cation of VASP's, and within 3.5%."], "doubts": ["Some of these results are doubtful; see the notes after them."], "thickness_at_the_crystal's_density_nm": 1.51, "r²SCAN+rVV10_phase": "Of the 48 bonds that its middle has as cut, it has broken 8, and it has made 0 new. As vectors they lie 0.77 Å from the crystal's, and have 48% of the differences between their lengths. The coordination there is 6.7. So it has left its phase, as it was cut. Of the compound's crystals that we calculated, each turned and strained to fit, the nearest to its middle is monoclinic (P2₁/c), with the atoms a root-mean-square 0.05 Å off, and the next is non-polar orthorhombic (Pbcn), at 0.39 Å.", "energies": {"about": "The film's energy over that of its crystal and the gases, for the area of its two faces, so it's their mean. The cell takes up 2 HCl, as free molecules at 0 K.", "excess_energy_J_per_m2": {"one-shot HSE06": -0.005, "HSE06": -0.009, "spread_as_percent_of_the_main_value": 103}, "the_compound's_usual_phase": "monoclinic (P2₁/c)", "the_film's_energy_over_that_phase's_crystal_and_the_gases_meV_per_cation": {"r²SCAN+rVV10": 214.5, "r²SCAN": 177.1, "PBEsol": 168.8, "LDA": 172.3, "one-shot HSE06": 154.1, "HSE06": 152.3}, "its_own_crystal's_part_of_that_meV_per_cation": {"r²SCAN+rVV10": 127.8, "r²SCAN": 147.5, "PBEsol": 134.8, "LDA": 114.6, "one-shot HSE06": 155.5, "HSE06": 154.7}, "coverage": "3.85 × (HCl taken up) per nm²", "energy_of_the_change_from_the_bare_film_eV": {"for": "each (HCl taken up)", "r²SCAN+rVV10": -3.189, "r²SCAN": -3.069, "PBEsol": -2.919, "LDA": -3.311, "one-shot HSE06": -3.037, "HSE06": -3.037, "methods_agree_on_the_sign": "yes"}}, "r²SCAN+rVV10_stress": {"about": "The film's stress beyond its crystal's, as the mean of its two faces. It's positive where a face would shrink, and x is along the cell's first axis.", "excess_stress_N_per_m": {"xx": -6.33, "yy": 1.02, "xy": 1.98}}, "levels_eV": {"the_top's_vacuum_over_the_bottom's": {"r²SCAN+rVV10": 0.0, "r²SCAN": 0.0, "PBEsol": 0.0, "LDA": 0.0, "HSE06": 0.0}, "about_the_edges": "Against the vacuum beside each face. The film's own edges are its last filled and first empty levels, wherever in the film they lie.", "the_film's_own_edges": {"r²SCAN+rVV10": {"top": {"ionisation_energy": 7.71, "electron_affinity": 3.57}, "bottom": {"ionisation_energy": 7.7, "electron_affinity": 3.57}, "gap": 4.13}, "one-shot HSE06": {"top": {"ionisation_energy": 8.41, "electron_affinity": 3.1}, "bottom": {"ionisation_energy": 8.41, "electron_affinity": 3.1}, "gap": 5.31}, "HSE06": {"top": {"ionisation_energy": 8.38, "electron_affinity": 3.21}, "bottom": {"ionisation_energy": 8.37, "electron_affinity": 3.21}, "gap": 5.16}}}, "r²SCAN+rVV10_structure": {"about": "Coordinations are Hoppe's effective ones, with their weighted bond lengths. An anion's charge is Bader's, with its hydrogens'. A face's anions are those down to 1.2 Å under its outer layer of cations.", "space_group_within_0.05_A": "P-1", "its_cut_leaves_two_like_faces": true, "the_crystal": {"coordination": 6.8, "bond_A": 2.143, "bader_charge_e": 2.67, "anions": ["8 O on 4 cations at 2.21 Å, -1.33 e"]}, "layers_of_cations_from_the_top": {"coordination": [5.4, 6.6, 6.7, 6.7, 6.6, 5.4], "bond_A": [2.096, 2.116, 2.117, 2.117, 2.116, 2.096], "bader_charge_e": [2.61, 2.65, 2.65, 2.65, 2.65, 2.61]}, "spacings_between_them_A": [2.602, 2.623, 2.619, 2.623, 2.602], "their_changes_from_the_crystal's_percent": [3.2, 4.1, 3.9, 4.1, 3.2], "each_face's_anions_and_any_foreign_ones_inside": {"top": ["1 Cl on 1 cation at 2.44 Å, -0.68 e", "1 O on 2 cations at 1.97 Å, -1.24 e", "1 O on 3 cations at 2.05 Å, -1.28 e", "1 O on 4 cations at 2.20 Å, -1.35 e", "1 OH on 2 cations at 2.12 Å, -0.66 e"], "bottom": ["1 Cl on 1 cation at 2.44 Å, -0.68 e", "1 O on 2 cations at 1.97 Å, -1.24 e", "1 O on 3 cations at 2.05 Å, -1.28 e", "1 O on 4 cations at 2.20 Å, -1.35 e", "1 OH on 2 cations at 2.12 Å, -0.66 e"]}, "cell_A": [[5.042, 0.0, 0.0], [0.0, 5.157, 0.0], [0.0, 0.0, 31.9]], "fractional_positions": {"Cl": "0.6629 0.1712 0.7805; 0.3351 0.3282 0.2195", "H": "0.1457 0.0297 0.7688; 0.8524 0.4697 0.2312", "O": "0.1787 0.0199 0.7391; 0.6484 0.6204 0.7193; 0.1702 0.4852 0.6897; 0.7456 0.1314 0.6708; 0.2596 0.0336 0.6598; 0.8371 0.6772 0.6374; 0.3318 0.5654 0.6074; 0.7553 0.2102 0.5865; 0.2429 0.1149 0.5782; 0.6660 0.7600 0.5566; 0.1684 0.6538 0.5252; 0.7431 0.2976 0.5038; 0.2549 0.2019 0.4962; 0.8297 0.8457 0.4748; 0.3321 0.7395 0.4434; 0.7552 0.3846 0.4218; 0.2428 0.2893 0.4135; 0.6662 0.9340 0.3926; 0.1610 0.8222 0.3626; 0.7384 0.4658 0.3402; 0.2524 0.3680 0.3292; 0.8279 0.0142 0.3103; 0.3496 0.8791 0.2807; 0.8194 0.4795 0.2609", "Hf": "0.4728 0.2759 0.7124; 0.9529 0.8043 0.6973; 0.0432 0.3326 0.6302; 0.5373 0.9021 0.6164; 0.4590 0.4230 0.5480; 0.9578 0.9889 0.5341; 0.0402 0.5106 0.4659; 0.5390 0.0764 0.4520; 0.4608 0.5973 0.3836; 0.9548 0.1668 0.3698; 0.0452 0.6951 0.3027; 0.5252 0.2235 0.2876"}}, "notes_on_the_results": {"doubts": ["This film has left the phase that it was cut from, so its values are those of what it became, and its energy for each area isn't that phase's surface energy. ", "The bare film keeps this phase only while its symmetry is held, and the ending's energy counts from that held film."]}, "run_times": ["a crystal's r²SCAN+rVV10 relaxation in VASP, with steps from PET-MAD, 6 runs (12 atoms): 264 to 519 s each on 8 vCPUs (AMD EPYC).", "a search of the faces with the learned potential PET-MAD, 5 runs (36 to 40 atoms): 171 to 581 s each on 16 vCPUs (AMD EPYC, Intel Xeon).", "a film's r²SCAN+rVV10 relaxation in VASP, with steps from PET-MAD, 25 runs (36 to 40 atoms): 452 to 2,971 s each on 16 vCPUs (AMD EPYC, Intel Xeon).", "relaxations with the learned potential PET-MAD, 6 runs (36 to 40 atoms): 44 to 121 s each on 8 vCPUs (AMD EPYC, Intel Xeon).", "a film's single points in VASP, in r²SCAN+rVV10, r²SCAN, PBEsol and the LDA, with Bader's charges by critic2, 2 runs (36 to 40 atoms): 549 to 622 s each on 16 vCPUs (AMD EPYC, Intel Xeon).", "a film's one-shot HSE06 single point in VASP, after one in r²SCAN+rVV10, 2 runs (36 to 40 atoms): 351 to 358 s each on 16 vCPUs (AMD EPYC).", "a film's HSE06 single point in VASP, after one in r²SCAN+rVV10, 2 runs (36 to 40 atoms): 1,329 to 2,068 s each on 32 vCPUs (AMD EPYC, Intel Xeon).", "a crystal's single points in VASP, in r²SCAN+rVV10, r²SCAN, PBEsol and the LDA, with Bader's charges by critic2, 2 runs (12 atoms): 212 to 288 s each on 8 vCPUs (AMD EPYC).", "a crystal's one-shot HSE06 single point in VASP, after one in r²SCAN+rVV10, 3 runs (12 atoms): 132 to 157 s each on 8 vCPUs (AMD EPYC).", "a crystal's HSE06 single point in VASP, after one in r²SCAN+rVV10 (12 atoms): 391 s on 16 vCPUs (Intel Xeon).", "a crystal's HSE06 single point in VASP, after one in r²SCAN+rVV10, 2 runs (12 atoms): 583 to 947 s each on 32 vCPUs (AMD EPYC).", "a crystal's r²SCAN+rVV10 relaxation in VASP, with steps from PET-MAD, 3 runs (12 to 24 atoms): 415 to 482 s each on 16 vCPUs (AMD EPYC).", "a crystal's single points in VASP, in r²SCAN+rVV10, r²SCAN, PBEsol and the LDA, with Bader's charges by critic2 (12 atoms): 176 s on 16 vCPUs (AMD EPYC).", "a molecule's r²SCAN+rVV10 relaxation in VASP, and its single points in the other functionals (2 atoms): 239 s on 16 vCPUs (AMD EPYC)."]}